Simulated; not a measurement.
{"material": "amorphous SiO₂/largely crystalline HfO₂ with an oxide layer of 50% Al and 50% Eu", "family": "dipole layers between amorphous silica and largely crystalline hafnia", "design": {"dopant": "Eu", "codopant": "Al", "share": 50}, "added_cations_1e14_per_cm2": {"Al": 3.63, "Eu": 3.63}, "method": "Learned potentials made this structure. NEP89 quenched the two films, and PET-MAD relaxed them, and then, with every mass set to 25 u, melted the middle of the stack at 5000 K, held it at 3200 K for 4.5 ps, cooled it to 1400 K in 9 ps and then to 100 K, and relaxed it. r²SCAN in VASP at 420 eV (PAW, Γ point, dipole correction) then relaxed it for up to 12 steps, towards 0.12 eV/Å. Atoms tagged 0 stayed where the potentials put them, and those tagged 2 moved as one body. A threshold shift is the vacuum step of a blank, which is the same stack with a layer of HfO₂, less this stack's. The learned potential is poor for open 4f shells, so it melted Y in place of Eu, and only the DFT relaxation tells the two apart. There Eu is trivalent, with its 4f electrons held in the core, so their levels are left out of the gap. Our DFT code has no PAW file of Eu, Gd or Yb with 4f in the core, so VASP calculated these cells. The undoped ones are our DFT code's.", "check_against_measurements": "This method missed its check: for six elements, differences between mean shifts were 0.32 V off, where 0.25 was allowed and predicting no change gives 0.44. That supports a large change's direction, and not its size. The other quantities are unchecked. Measured with Al alone, in other stacks: +40 mV for each 10¹⁴/cm² (Suarez-Segovia et al., IEEE Electron Device Letters), and +0.12 V for 0.56 nm of its oxide (Zheng et al., IEEE Transactions on Electron Devices, 2022). No measured shift was compared for Eu.", "limits": "There is no silicon channel, gate metal or fixed charge, and the layer was put at the interface by hand. The potentials have no explicit long-range electrostatics. PET-MAD's energies favour large dipoles more than r²SCAN's do, so it probably exaggerates differences between layers. The slab's free faces can set its gap. The melt's height is fixed by an assumed volume for each oxide, which the added thickness mostly repeats.", "note": "This is one small glass. Its step scatters from glass to glass by 0.6 to 1.2 V, depending on the layer, so only the mean of many is a prediction. A state's shares are of its weight inside VASP's PAW spheres, and another division would give other shares.", "zero_of_the_shifts": "The blank only adds HfO₂ to HfO₂, which should shift nothing, yet its vacuum step lies 0.26 ± 0.05 V from that of the stack with no layer, for an unknown cause. So the zero of these shifts is unsure by about that much, and those from the blank were mostly more negative than the measured ones. This layer's mean shift is negative from the blank and positive from the stack with no layer, so the calculation doesn't show which way it moves a threshold.", "threshold_shift_of_all_cells_V": {"mean": -0.202, "standard_error": 0.072, "cells": 128, "mean_from_the_stack_with_no_layer": 0.062}, "r2SCAN": {"vacuum_step_hafnia_less_silica_eV": -0.423, "slab_gap_eV": 4.196, "highest_filled_state_shares": {"Si": 0.0, "O": 0.94, "Hf": 0.05, "Eu": 0.01, "Al": 0.0}, "lowest_empty_state_shares": {"Si": 0.29, "O": 0.51, "Hf": 0.08, "Eu": 0.11, "Al": 0.01}, "threshold_shift_V": -1.598, "largest_force_left_eV_per_angstrom": 0.338, "dopants": {"Al": {"effective_coordination_number": 4.6, "oxygen_bond_angstrom": 1.843, "share_of_its_oxygens_on_Si": 0.35, "share_of_its_oxygens_on_Hf": 0.65}, "Eu": {"effective_coordination_number": 5.11, "oxygen_bond_angstrom": 2.279, "share_of_its_oxygens_on_Si": 0.35, "share_of_its_oxygens_on_Hf": 0.55}}, "Si_O_Si_bridges": 42, "oxygens_on_one_Si": 12, "O_O_bonds": 0}, "structure_from_the_learned_potentials": {"cell_angstrom": [10.5, 10.5, 29.0], "elements": "Si O O Si O O Si O O O O O O O O O O O Si Si O Si O O O O Si Si O O Si O O Si Si O Si O Si Si O O O O Si Si O O O O O O O Si Si O O O Si Si Si O O Si O O O Si O O O Si O Hf Hf O Hf O O O Hf O O Hf O O O O O O Hf Hf Hf O O O O Hf O Hf Hf O O Hf Hf O O Hf O Hf Hf O Hf O Hf O Hf O O O O O Hf O O Hf O O O Hf O O O O O O O O O O O Hf O Hf Eu O O O Al O O Al O Al Al Eu O Eu Eu O O O O O", "tags": "11011001011100100110111101100100010001010000011110010010001101101000101011122212211221222112121122221112122112222112111122112212112121122122111211111111111111111111", "positions_angstrom": [[2.874, 8.318, 10.525], [5.701, 8.073, 12.972], [6.627, 9.704, 5.542], [9.526, 2.54, 12.121], [9.84, 5.83, 11.394], [6.718, 4.893, 7.736], [4.509, 2.993, 8.449], [5.859, 2.946, 9.4], [7.6, 8.615, 7.833], [10.272, 1.201, 12.623], [7.369, 6.227, 12.275], [6.698, 9.111, 10.498], [5.556, 5.339, 5.398], [1.045, 4.351, 6.059], [3.335, 6.905, 9.816], [8.348, 3.036, 8.399], [1.243, 9.675, 5.673], [7.602, 4.66, 10.297], [2.502, 3.279, 12.319], [0.204, 8.68, 6.449], [2.063, 8.384, 14.823], [6.484, 9.315, 12.126], [3.833, 9.571, 9.948], [1.32, 8.752, 10.311], [4.457, 6.346, 7.518], [7.961, 2.321, 12.03], [6.548, 6.732, 13.594], [7.862, 9.688, 6.618], [9.864, 2.401, 6.362], [4.116, 3.532, 12.633], [4.021, 10.445, 8.558], [7.293, 3.114, 5.95], [2.915, 6.08, 5.425], [0.93, 2.294, 9.855], [3.371, 5.82, 8.581], [4.822, 3.277, 6.869], [7.117, 3.914, 8.979], [9.195, 9.561, 9.893], [1.555, 5.878, 6.315], [8.278, 5.972, 10.983], [3.652, 4.265, 8.998], [3.831, 10.454, 5.438], [1.917, 5.953, 7.896], [3.85, 1.557, 8.648], [6.113, 4.17, 6.397], [0.596, 0.05, 13.382], [8.205, 7.1, 9.843], [1.728, 4.692, 12.03], [7.868, 9.558, 12.861], [1.891, 1.73, 6.291], [5.171, 9.845, 7.577], [2.222, 2.454, 10.9], [8.015, 0.734, 7.107], [0.844, 2.901, 6.795], [0.26, 5.147, 12.554], [9.223, 9.119, 5.94], [2.683, 10.059, 7.723], [0.941, 3.118, 8.409], [0.268, 9.658, 9.479], [7.909, 8.64, 9.479], [2.395, 0.167, 6.236], [2.85, 6.388, 16.584], [7.88, 10.086, 15.776], [8.362, 2.306, 6.928], [0.729, 0.714, 9.517], [4.749, 7.971, 5.519], [0.517, 7.113, 6.057], [4.431, 6.442, 5.904], [0.657, 6.355, 13.614], [0.293, 8.938, 8.056], [10.156, 2.874, 10.652], [5.069, 9.499, 5.977], [10.242, 7.528, 19.894], [6.313, 2.204, 19.4], [8.828, 8.976, 14.54], [3.723, 9.15, 21.782], [4.84, 7.401, 22.071], [6.205, 0.398, 23.543], [2.257, 7.582, 19.632], [3.721, 5.655, 21.783], [4.838, 0.4, 22.068], [5.539, 5.593, 14.121], [0.173, 3.952, 19.907], [7.504, 9.144, 23.172], [3.723, 2.152, 21.781], [0.822, 4.358, 15.65], [8.973, 5.647, 21.783], [6.249, 2.144, 21.585], [8.648, 0.394, 23.594], [4.953, 2.049, 17.772], [1.053, 6.304, 15.862], [2.255, 9.148, 23.176], [0.97, 5.806, 19.49], [3.399, 3.902, 23.595], [0.157, 6.137, 17.675], [4.888, 3.784, 19.822], [8.648, 3.893, 23.593], [4.837, 3.903, 22.069], [8.652, 7.396, 23.6], [7.5, 2.144, 23.169], [3.651, 0.166, 17.549], [0.037, 10.472, 14.929], [3.721, 3.674, 15.735], [2.252, 2.15, 23.171], [3.648, 7.242, 18.218], [0.956, 3.901, 23.545], [8.974, 9.144, 21.782], [1.196, 9.307, 19.411], [5.152, 5.633, 17.83], [10.092, 7.396, 22.074], [10.088, 3.896, 22.07], [1.003, 9.139, 21.592], [7.503, 5.645, 23.172], [10.237, 0.421, 19.956], [6.283, 8.982, 19.468], [3.404, 7.403, 23.602], [0.918, 2.148, 19.263], [2.177, 0.067, 13.169], [2.23, 2.888, 17.833], [5.418, 0.344, 19.918], [6.251, 9.142, 21.588], [6.211, 7.396, 23.545], [3.94, 3.985, 17.915], [2.352, 0.485, 19.231], [6.206, 3.899, 23.543], [2.252, 5.651, 23.175], [2.354, 8.951, 17.509], [0.999, 2.144, 21.587], [7.575, 1.422, 18.062], [1.871, 2.727, 15.719], [6.25, 5.646, 21.587], [4.862, 8.986, 18.007], [1.0, 5.644, 21.589], [2.796, 5.262, 18.956], [10.448, 9.646, 17.755], [3.398, 0.402, 23.593], [8.972, 2.143, 21.779], [7.629, 7.313, 14.642], [0.961, 7.395, 23.55], [0.957, 0.4, 23.544], [7.355, 7.121, 18.916], [6.354, 5.527, 19.473], [5.023, 7.306, 19.98], [10.088, 0.395, 22.07], [6.529, 1.213, 16.068], [5.423, 0.034, 12.414], [9.914, 3.85, 13.056], [4.719, 0.039, 15.755], [1.414, 7.952, 13.214], [2.001, 2.646, 13.716], [10.223, 1.8, 17.812], [9.15, 0.46, 18.346], [8.064, 9.573, 18.824], [1.065, 9.55, 16.179], [4.821, 4.004, 14.345], [9.128, 7.786, 17.908], [0.05, 9.033, 12.93], [3.864, 9.555, 13.96], [5.936, 2.15, 12.255], [2.868, 8.073, 12.152], [10.204, 7.974, 15.829], [7.428, 3.908, 19.368], [2.14, 0.648, 16.242], [5.996, 2.666, 14.369]]}, "structure_after_r2SCAN": {"cell_angstrom": [10.5, 10.5, 29.0], "elements": "Si O O Si O O Si O O O O O O O O O O O Si Si O Si O O O O Si Si O O Si O O Si Si O Si O Si Si O O O O Si Si O O O O O O O Si Si O O O Si Si Si O O Si O O O Si O O O Si O Hf Hf O Hf O O O Hf O O Hf O O O O O O Hf Hf Hf O O O O Hf O Hf Hf O O Hf Hf O O Hf O Hf Hf O Hf O Hf O Hf O O O O O Hf O O Hf O O O Hf O O O O O O O O O O O Hf O Hf Eu O O O Al O O Al O Al Al Eu O Eu Eu O O O O O", "tags": "11011001011100100110111101100100010001010000011110010010001101101000101011122212211221222112121122221112122112222112111122112212112121122122111211111111111111111111", "positions_angstrom": [[2.915, 8.311, 10.499], [5.668, 8.231, 12.745], [6.627, 9.704, 5.542], [9.455, 2.594, 11.991], [9.783, 5.868, 11.187], [6.718, 4.893, 7.736], [4.509, 2.993, 8.449], [5.862, 2.932, 9.38], [7.6, 8.615, 7.833], [10.179, 1.247, 12.484], [7.43, 6.341, 12.312], [6.699, 9.299, 10.404], [5.556, 5.339, 5.398], [1.045, 4.351, 6.059], [3.369, 6.902, 9.795], [8.348, 3.036, 8.399], [1.243, 9.675, 5.673], [7.482, 4.679, 10.328], [2.407, 3.269, 12.215], [0.204, 8.68, 6.449], [2.011, 8.506, 14.612], [6.446, 9.521, 12.014], [3.855, 9.564, 9.926], [1.348, 8.726, 10.288], [4.457, 6.346, 7.518], [7.908, 2.326, 11.859], [6.468, 6.939, 13.502], [7.862, 9.688, 6.618], [9.864, 2.401, 6.362], [3.977, 3.678, 12.485], [4.021, 10.445, 8.558], [7.293, 3.114, 5.95], [2.915, 6.08, 5.425], [0.912, 2.269, 9.817], [3.371, 5.82, 8.581], [4.822, 3.277, 6.869], [7.117, 3.914, 8.979], [9.215, 9.483, 9.914], [1.555, 5.878, 6.315], [8.192, 6.015, 10.954], [3.652, 4.265, 8.998], [3.831, 10.454, 5.438], [1.917, 5.953, 7.896], [3.85, 1.557, 8.648], [6.113, 4.17, 6.397], [0.652, 0.159, 13.13], [8.002, 7.118, 9.817], [1.615, 4.637, 11.813], [7.783, 9.804, 12.836], [1.891, 1.73, 6.291], [5.171, 9.845, 7.577], [2.222, 2.406, 10.804], [8.015, 0.734, 7.107], [0.844, 2.901, 6.795], [0.198, 5.18, 12.343], [9.223, 9.119, 5.94], [2.683, 10.059, 7.723], [0.941, 3.118, 8.409], [0.274, 9.629, 9.489], [7.879, 8.672, 9.465], [2.395, 0.167, 6.236], [2.854, 6.482, 16.128], [8.386, 10.302, 15.778], [8.362, 2.306, 6.928], [0.681, 0.693, 9.484], [4.749, 7.971, 5.519], [0.517, 7.113, 6.057], [4.431, 6.442, 5.904], [0.684, 6.41, 13.316], [0.293, 8.938, 8.056], [10.135, 2.912, 10.549], [5.069, 9.499, 5.977], [10.332, 7.54, 19.43], [6.498, 2.309, 18.932], [8.907, 9.089, 14.34], [3.778, 9.171, 21.263], [4.895, 7.422, 21.552], [6.26, 0.42, 23.025], [2.324, 7.566, 19.164], [3.776, 5.676, 21.264], [4.893, 0.421, 21.55], [5.429, 5.805, 13.953], [0.251, 3.934, 19.406], [7.559, 9.165, 22.653], [3.778, 2.173, 21.262], [0.828, 4.336, 15.323], [9.028, 5.668, 21.264], [6.304, 2.165, 21.066], [8.703, 0.415, 23.075], [5.186, 2.187, 17.316], [1.04, 6.261, 15.487], [2.31, 9.17, 22.657], [1.069, 5.809, 19.025], [3.454, 3.923, 23.076], [0.182, 6.095, 17.27], [5.004, 3.833, 19.372], [8.703, 3.914, 23.074], [4.893, 3.924, 21.55], [8.708, 7.417, 23.081], [7.555, 2.165, 22.651], [4.028, 0.179, 17.327], [0.301, 10.641, 14.721], [3.637, 3.725, 15.415], [2.307, 2.172, 22.652], [3.73, 7.246, 17.751], [1.011, 3.922, 23.026], [9.03, 9.165, 21.263], [1.315, 9.314, 18.96], [5.22, 5.661, 17.339], [10.147, 7.417, 21.555], [10.143, 3.917, 21.551], [1.058, 9.16, 21.073], [7.558, 5.666, 22.653], [10.298, 0.47, 19.366], [6.429, 8.973, 18.986], [3.459, 7.424, 23.083], [0.99, 2.103, 18.834], [2.18, 0.067, 12.701], [2.366, 2.843, 17.517], [5.415, 0.371, 19.264], [6.306, 9.163, 21.069], [6.266, 7.417, 23.026], [4.016, 3.994, 17.42], [2.445, 0.514, 18.853], [6.261, 3.92, 23.024], [2.307, 5.672, 22.656], [2.617, 9.057, 17.199], [1.054, 2.165, 21.068], [7.834, 1.627, 17.637], [1.606, 2.573, 15.595], [6.306, 5.667, 21.068], [5.065, 8.906, 17.515], [1.056, 5.666, 21.07], [2.87, 5.282, 18.447], [10.659, 9.571, 17.254], [3.454, 0.423, 23.075], [9.027, 2.164, 21.26], [7.435, 7.652, 14.58], [1.016, 7.416, 23.031], [1.012, 0.422, 23.026], [7.428, 7.164, 18.598], [6.373, 5.564, 18.996], [5.063, 7.318, 19.495], [10.144, 0.416, 21.551], [6.763, 1.442, 15.621], [5.37, 0.227, 12.243], [9.79, 3.938, 12.898], [5.089, 0.092, 15.537], [1.391, 8.039, 13.017], [1.866, 2.559, 13.545], [10.592, 1.755, 17.042], [9.238, 0.431, 17.506], [8.12, 9.655, 18.278], [1.408, 9.714, 15.89], [4.737, 4.192, 14.121], [9.164, 7.758, 17.453], [0.004, 9.131, 12.778], [3.856, 9.741, 13.841], [5.827, 2.377, 11.925], [2.917, 8.045, 12.097], [10.036, 7.75, 15.316], [7.534, 4.013, 18.9], [2.588, 0.631, 15.802], [6.002, 2.943, 14.044]]}, "run_times": ["melt and quench of 2 cells with the learned potential PET-MAD, 64 runs (164 atoms): 2,429 to 6,359 s each on 4 vCPUs (AMD EPYC, Intel Xeon).", "r²SCAN relaxation in VASP, 128 runs (164 atoms): 1,006 to 4,947 s each on 16 vCPUs (AMD EPYC, Intel Xeon).", "HSE06 single point in VASP, 4 runs (164 atoms): 1,212 to 1,855 s each on 16 vCPUs (AMD EPYC)."]}